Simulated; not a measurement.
{"formula": "Ni2CuSb", "space_group": "I4/mmm", "property": "Mössbauer parameters", "of": {"nucleus": "121Sb"}, "method": {"name": "r²SCAN", "program": "dft", "known_error": "In our tests its isomer shifts missed 16 measured ones by 0.5 mm/s on average, and its quadrupole couplings missed 83 measured ones of various elements, three of them Sb's, by 10% in the median."}, "notes": ["The parameters are for atoms at rest. Velocities are for the γ ray of 37.13 keV.", "The isomer shift is against InSb, from the density at the nucleus by a straight line that is fitted to the measured shifts of 16 sites. In our tests that line put InSb itself at +0.47 mm/s, and not at zero. How well it ranks similar crystals hasn't been tested.", "The values leave out spin–orbit coupling."], "values": {"sites": {"Sb": {"isomer_shift_mm_per_s": 3.28, "quadrupole_coupling_mm_per_s": 0}}}, "structure": {"cell": {"a": 4.203, "c": 5.886}, "sites": [["Ni", "4d", 0, 0.5, 0.25], ["Cu", "2a", 0, 0, 0], ["Sb", "2b", 0, 0, 0.5]], "relaxed_in": "r²SCAN", "starting_structure": "a calculated one from the Alexandria database"}, "ground_state": {"method": "r²SCAN", "program": "dft", "energy_above_hull_meV_per_atom": 67, "magnetic_order": "none"}, "notes_on_the_results": {"notes": ["By Löwdin's projections, Sb's valence shell holds 1.57 s and 3.83 p electrons. These counts move charge from anions to cations, so they compare only between sites with like neighbours, and to about 0.03 electron. In a few test crystals an s electron was worth about −19 mm/s of shift, and a p electron +1.", "The remaining notes are on the crystal's structure and ground state.", "The crystal's structure is within 0.1 Å of space group Fm-3m."]}, "run_times": {"this_property": ["r²SCAN single point with electric field gradients (4 atoms, 27×27×27 k-mesh): 26 s on 16 vCPUs (Intel Xeon).", "r²SCAN single point with electric field gradients (4 atoms, 20×20×20 k-mesh): 47 s on 4 vCPUs (Intel Xeon).", "r²SCAN single point (4 atoms, 4,000 k-points): 40 s on 4 vCPUs (Intel Xeon).", "Together these used 13 vCPU-minutes."]}}